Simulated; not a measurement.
{"formula": "Cs2RuCl6", "space_group": "Fm-3m", "property": "electric field gradients and quadrupole couplings", "method": {"name": "r²SCAN+rVV10", "program": "dft", "known_error": "In our tests on 74 crystals, none a known magnet or with a U, 83 quadrupole couplings lay typically 10% from the measured ones, but small ones can be far off, and in four salts with nearly degenerate d orbitals Fe's Mössbauer splittings were mostly 1.6 to 3 times too large."}, "notes": ["The gradients are for atoms at rest. Vzz is the tensor's principal value of largest size. A coupling is the size of eQVzz/h, for the isotope's tabulated quadrupole moment Q (Stone, IAEA, INDC(NDS)-0833, 2021).", "The remaining notes are on the crystal's structure and ground state.", "Without a U, the gap in r²SCAN+rVV10 of a compound with moments on an open d shell can be several times too narrow.", "r²SCAN+rVV10 can choose the wrong magnetic order, or give one to a crystal that really has none."], "caution": "The crystal's structure or ground state is in some doubt; see the notes after the results.", "values": {"sites": {"Cs": {"Vzz_1e21_V_per_m2": -1.47, "asymmetry": 0.44, "isotope": "133Cs", "quadrupole_coupling_size_MHz": 0.122, "highest_NQR_line_MHz": 0.026}, "Ru": {"Vzz_1e21_V_per_m2": 21.2, "asymmetry": 0.14, "isotope": "101Ru", "quadrupole_coupling_size_MHz": 236, "highest_NQR_line_MHz": 70.6}, "Cl": {"Vzz_1e21_V_per_m2": 17.9, "asymmetry": 0.3, "Vzz_axis": "along ⟨100⟩ (towards a neighbouring Ru)", "isotope": "35Cl", "quadrupole_coupling_size_MHz": 35.4, "highest_NQR_line_MHz": 18.0}}}, "structure": {"cell": {"a": 10.119}, "sites": [["Cs", "8c", 0.25, 0.25, 0.25], ["Ru", "4a", 0, 0, 0], ["Cl", "24e", 0.2316, 0, 0]], "relaxed_in": "r²SCAN+rVV10", "starting_structure": "a calculated one from the Materials Cloud three-dimensional crystals database, as copied in the data set Massive Atomic Diversity"}, "ground_state": {"method": "r²SCAN+rVV10", "program": "dft", "energy_above_hull_meV_per_atom": 0, "magnetic_order": "antiferromagnetic"}, "notes_on_the_results": {"notes": ["By Löwdin's projections, Cl's p orbital along the axis of Vzz holds 1.60 electrons, and the two across it 1.87 each on average. These counts move charge from anions to cations, so they compare only between sites with like neighbours, and to about 0.03 electron. In our tests such counts followed large changes of a gradient, but not always those of about 10%.", "The gradients are those of the magnetic state, whose order, uneven filling of the orbitals or slight distortion can give a site a gradient or an asymmetry that the structure's symmetry forbids. Where it makes a site's atoms differ, the largest is given. Vzz runs from +17.3 to +17.9 at Cl. An NQR line leaves out the hyperfine field of that order, which would split it.", "The remaining notes are on the crystal's structure and ground state.", "A distortion to a lower symmetry strains the crystal by up to 1.3% and shifts atoms by up to 0.02 Å, which is averaged out in the structure that is given.", "The ground state leaves out spin–orbit coupling, which is strong on Ru, and can change or remove the moments, and with them the order and any gap."]}, "run_times": {"this_property": ["r²SCAN+rVV10 single point with electric field gradients (18 atoms, 81 k-points, spin-polarised): 2.9 min on 16 vCPUs (AMD EPYC).", "r²SCAN+rVV10 single point (18 atoms, 81 k-points, spin-polarised): 3.0 min on 16 vCPUs (AMD EPYC).", "Together these used 94 vCPU-minutes."]}}